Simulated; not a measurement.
{"formula": "Sc6Si2TeSe3", "space_group": "C2/m", "property": "orbital make-up of the electronic states", "method": {"name": "r²SCAN, with Löwdin's projections of the states", "program": "our DFT code", "known_error": "In our tests on 61 crystals, our DFT code and VASP agreed within 0.05 eV on a centre and 1 point on a share nine times in ten, but another choice of orbitals often changes a share by 10 to 60% of itself, and typically moves a centre by 0.1 eV, or by 0.3 for an early metal's d and 0.7 for a metal's p."}, "notes": ["Our DFT code projects the states on free atoms' orbitals, made orthogonal by Löwdin's method, and our own script averages over energy, so counts and shares are approximate.", "A shell's centre is the mean energy of the middle 80% of its filled states, over all its element's atoms, and its marks are the means around their 10% and 90% points. Its count includes its share of the bonds, so a formally empty shell has one too.", "Energies are from the Fermi level, and states are counted down to −17 eV. A shell may have gaps between its marks, so its centre is a mean and needn't be a level. Weight in a distant band can pull a mark far out, and the centre too.", "Densities of states are of both spins, and are converged to about 5%, except beside narrow peaks and in dips. Those at the Fermi level are averaged over about 0.1 eV, so beside a steep edge they take in its tail.", "The rest of the states lies in shells that aren't named, such as most elements' outer s, or in no orbital, as between the atoms. Most metals' empty p shells aren't projected on, so their neighbours' counts and shares take in part of that weight.", "The d shell of Sc is wide enough to take in part of the neighbours' states, so its weight in the filled states and at the Fermi level can be too high.", "These states are calculated without spin–orbit coupling, which would split Se 4p and Te 5p."], "structure": {"cell": {"a": 17.109, "b": 3.904, "c": 7.916, "beta": 103.35}, "sites": [["Sc", "4i", 0.1707, 0, 0.5774], ["Sc", "4i", 0.1744, 0, 0.1096], ["Sc", "4i", 0.4901, 0, 0.7265], ["Si", "4i", 0.3318, 0, 0.662], ["Te", "2a", 0, 0, 0], ["Se", "2c", 0, 0, 0.5], ["Se", "4i", 0.3373, 0, 0.1633]], "relaxed_in": "r²SCAN", "starting_structure": "a calculated one from the Alexandria database"}, "values": {"filled_shells": {"Sc 3d": {"electrons_per_atom": 1.9, "centre_eV": -2.79, "lower_mark_eV": -7.2, "upper_mark_eV": -0.5}, "Si 3p": {"electrons_per_atom": 3.4, "centre_eV": -2.07, "lower_mark_eV": -4.1, "upper_mark_eV": -1.2}, "Te 5s": {"electrons_per_atom": 1.7, "centre_eV": -12.66, "lower_mark_eV": -12.9, "upper_mark_eV": -11.6}, "Te 5p": {"electrons_per_atom": 4.6, "centre_eV": -4.23, "lower_mark_eV": -5.8, "upper_mark_eV": -2.7}, "Se 4p": {"electrons_per_atom": 4.8, "centre_eV": -4.61, "lower_mark_eV": -5.9, "upper_mark_eV": -3.2}}, "states_at_the_fermi_level_per_eV_per_atom": 0.33, "mean_states_per_eV_per_atom_in_ranges_from_the_fermi_level": {"−1.5 to 0 eV": 0.3, "−0.3 to 0 eV": 0.29, "0 to 0.3 eV": 0.36, "0 to 1.5 eV": 0.78}, "shares_at_the_fermi_level_percent": {"Sc 3d": 85, "Si 3p": 4, "Se 4p": 3, "Te 5p": 2, "the rest": 6}, "states_at_the_fermi_level_per_eV_per_atom_of_its_element": {"Sc 3d": 0.57, "Si 3p": 0.072, "Te 5s": 0.003, "Te 5p": 0.072, "Se 4p": 0.046}}, "ground_state": {"method": "r²SCAN", "program": "our DFT code", "energy_above_hull_meV_per_atom": 33, "magnetic_order": "none"}, "notes_on_the_results": {"notes": ["Within 1.5 eV of the Fermi level the density of states, per eV and atom and averaged over about 0.1 eV, is highest (1.51) at the upper end of that range. Within 1.5 eV of the Fermi level it is lowest (0.14) at −0.70 eV."]}, "run_times": {"this_property": ["Our DFT code, r²SCAN single point with density of states (12 atoms, 405 k-points, 2,601-point k-mesh for the density of states): 85 s on 16 vCPUs (AMD EPYC)."]}}